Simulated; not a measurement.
{"formula": "HfZr2NiCu2Al3", "space_group": "Amm2", "property": "Bader charges", "method": {"name": "r²SCAN, with Bader's analysis of the density", "program": "our DFT code", "known_error": "In our tests on over 100 crystals, our DFT code's and VASP's mean charges of an element differed by 0.01 e in the median, and by about 0.3 e at most, in perchlorates, where our DFT code's match a calculation with all the electrons."}, "notes": ["A Bader charge is not an oxidation state: in a salt it's usually smaller, and in an alloy it also counts how the atoms share the space.", "Our own script averages the atoms' charges, and gives any maximum of the density on a bond between two like atoms of a non-metal or metalloid to those atoms.", "Electrons between the atoms, as in an electride, count as an atom's unless the density has a maximum there.", "The values leave out spin–orbit coupling."], "structure": {"cell": {"a": 3.971, "b": 11.204, "c": 6.519}, "sites": [["Hf", "2a", 0, 0, 0], ["Zr", "4d", 0, 0.2053, 0.3853], ["Ni", "2a", 0, 0, 0.5953], ["Cu", "4e", 0.5, 0.1649, 0.0894], ["Al", "2b", 0.5, 0, 0.3479], ["Al", "4e", 0.5, 0.1219, 0.712]], "relaxed_in": "r²SCAN", "starting_structure": "a calculated one from the Open Quantum Materials Database"}, "values": {"mean_charges_e": {"Hf": 1.47, "Zr": 1.47, "Ni": -2.97, "Cu": -2.24, "Al": 1.02}, "mean_basin_volumes_Å3": {"Hf": 15.1, "Zr": 14.8, "Ni": 24.1, "Cu": 22.1, "Al": 10.7}}, "ground_state": {"method": "r²SCAN", "program": "our DFT code", "energy_above_hull_meV_per_atom": 0, "magnetic_order": "none"}, "run_times": {"this_property": ["Our DFT code, r²SCAN single point with Bader charges (9 atoms, 648 k-points): 68 s on 4 vCPUs (AMD EPYC)."]}}